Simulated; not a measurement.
{"formula": "MgPd2Al", "space_group": "P4/mmm", "property": "relaxed structure and formation energy", "method": {"name": "r²SCAN", "program": "dft", "known_error": "On alloys and other crystals with few anions or none in our tests, it missed measured formation enthalpies by 0.05 eV per atom and volumes by 1.5% on average. Its competing phases and elements may have used any of our builds. Put on one zero, their energies agreed within 0.13 meV per atom in nine of ten, but about one magnetic run in fifty ended in another state."}, "notes": ["A learned potential took the relaxation's first steps, and DFT finished it. No distortion of lower symmetry was looked for, except any that an order of spins or orbitals brings, so the crystal may be unstable against one.", "The hull is built from a list of measured and predicted phases of these elements, in the same method. Most of those were relaxed by a learned potential and then loosely by DFT, which in a few left the potential's cell as it was.", "In our tests the cohesive energies of 22 transition metals missed by 0.4 eV per atom on average, and a compound carries its elements' errors in proportion.", "The states at the Fermi level are averaged over about 0.1 eV.", "The formation energy is relative to hcp Mg, fcc Pd (ferromagnetic in r²SCAN, unlike the real metal; the moments lower that metal by about 10 meV per Pd atom) and fcc Al."], "structure": {"cell": {"a": 4.404, "c": 3.055}, "sites": [["Mg", "1a", 0, 0, 0], ["Pd", "2e", 0, 0.5, 0.5], ["Al", "1c", 0.5, 0.5, 0]], "relaxed_in": "r²SCAN", "before_relaxation": {"source": "a calculated one from the Alexandria database", "space_group": "P4/mmm", "cell": {"a": 4.485, "c": 3.017}, "sites": [["Mg", "1a", 0, 0, 0], ["Pd", "2e", 0, 0.5, 0.5], ["Al", "1c", 0.5, 0.5, 0]]}}, "values": {"formation_energy_eV_per_atom": -0.828, "energy_above_hull_meV_per_atom": 10, "cohesive_energy_eV_per_atom": 4.2, "band_gap_eV": 0.0, "states_at_fermi_level_per_eV_per_atom": 0.37, "unenhanced_sommerfeld_coefficient_mJ_per_K2_per_mol_of_atoms": 0.86, "density_g_per_cm3": 7.4, "volume_Å3_per_atom": 14.82, "magnetic_order": "none", "dimensions_of_bonding": 3, "is_polar": false, "nearest_neighbours_Å": {"Mg–Pd": 2.68, "Pd–Al": 2.68}, "neighbours": {"Mg": "8 Pd at 2.68 Å, 2 Mg at 3.06 Å and 4 Al at 3.11 Å", "Pd": "4 Mg at 2.68 Å, 4 Al at 2.68 Å and 6 Pd (2 at 3.06 and 4 at 3.11 Å)", "Al": "8 Pd at 2.68 Å, 2 Al at 3.06 Å and 4 Mg at 3.11 Å"}, "lowest_mixture_of_other_formulas": [{"formula": "MgPd3Al2", "space_group": "P4/mmm", "share_of_atoms": 0.5, "formation_energy_eV_per_atom": -0.864, "structure_is_from": "Alexandria"}, {"formula": "Mg2Pd3Al", "space_group": "Cmmm", "share_of_atoms": 0.5, "formation_energy_eV_per_atom": -0.799, "structure_is_from": "Alexandria"}], "energy_above_that_mixture_meV_per_atom": 3}, "notes_on_the_results": {"notes": ["The crystal lies 10 meV per atom above another structure of this formula, one from Alexandria in space group P4/mmm too but with its atoms arranged differently. That structure has a formation energy of −0.838 eV per atom and 15.0 Å³ per atom, and is listed with 4 atoms in its primitive cell. On its own mesh of k-points, that structure's gap is zero in r²SCAN.", "No lower state came from starting with parallel spins."]}, "run_times": {"relaxation_and_ground_state": ["The learned potential PET-MAD, first guess at the structure, which DFT may not use (4 atoms): 21 s on 4 vCPUs (AMD EPYC).", "r²SCAN single point, 4 runs (4 atoms): from 5 s (512 k-points, light settings) to 9 s (512 k-points, spin-polarised, light settings) on 4 vCPUs (Intel Xeon), summing to 27 s.", "r²SCAN relaxation (4 atoms, 576 k-points, 6 steps): 9 s on 4 vCPUs (Intel Xeon).", "r²SCAN relaxation (4 atoms, 3,564 k-points, 7 steps): 11 s on 16 vCPUs (Intel Xeon).", "r²SCAN single point with band energies (4 atoms, 784 k-points, bands at 333 k-points): 11 s on 4 vCPUs (Intel Xeon).", "Together these used 7.5 vCPU-minutes."]}}